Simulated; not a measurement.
{"formula": "La5Ga2Bi2", "space_group": "Cmce", "property": "relaxed structure and formation energy", "method": {"name": "r²SCAN+rVV10", "program": "dft"}, "notes": ["A learned potential took the relaxation's first steps, and DFT finished it. No distortion of lower symmetry was looked for, except any that an order of spins or orbitals brings, so the crystal may be unstable against one.", "The values with spin–orbit coupling rest on a further run, with no atom moved and the spins started along c. All the others leave it out.", "The hull is built from a list of measured and predicted phases of these elements, in the same method. Most of those were relaxed by a learned potential and then loosely by DFT, which in a few left the potential's cell as it was.", "Without spin–orbit coupling, which lowers free atoms of Tl, Pb, Bi and Po, the cohesive energy is too high.", "The states at the Fermi level are averaged over about 0.1 eV.", "A label such as La1 counts that element's sites, in the structure's order.", "The formation energy is relative to double hcp La, α-Ga and rhombohedral Bi.", "Our list of phases has no other structure of this formula, so none was compared.", "r²SCAN+rVV10 can give a metal moments that are too large, or that the real one lacks, and can choose the wrong order."], "values": {"formation_energy_eV_per_atom": -0.893, "energy_above_hull_meV_per_atom": 15, "cohesive_energy_eV_per_atom": 4.48, "band_gap_eV": 0.0, "states_at_fermi_level_per_eV_per_atom": 0.54, "unenhanced_sommerfeld_coefficient_mJ_per_K2_per_mol_of_atoms": 1.27, "density_g_per_cm3": 7.16, "volume_Å3_per_atom": 32.26, "magnetic_order": "ferromagnetic", "kind_of_order_is_decided_in_this_method": true, "net_moment_μB_per_formula_unit": 1.05, "formation_energy_with_spin_orbit_eV_per_atom": -0.887, "band_gap_with_spin_orbit_eV": 0.0, "states_at_fermi_level_with_spin_orbit_per_eV_per_atom": 0.55, "dimensions_of_bonding": 3, "is_polar": false, "nearest_neighbours_Å": {"Ga–Ga": 2.8, "La–Ga": 3.26, "La–Bi": 3.35}, "neighbours": {"La1": "2 Bi at 3.36 Å, 4 Ga (2 at 3.38 and 2 at 3.39 Å) and 8 La (4 at 3.77 and 4 at 3.79 Å)", "La2": "3 Ga (1 at 3.26, 1 at 3.28 and 1 at 3.29 Å), 3 Bi (1 at 3.35, 1 at 3.36 and 1 at 3.38 Å) and 5 La at 3.77 to 4.23 Å", "Ga": "1 Ga at 2.80 Å and 8 La at 3.26 to 3.39 Å", "Bi": "7 La (2 at 3.35, 3 at 3.36 and 2 at 3.38 Å)"}, "lowest_mixture_of_other_formulas": [{"formula": "La3Ga2", "space_group": "C2/c", "share_of_atoms": 0.556, "formation_energy_eV_per_atom": -0.59, "structure_is_by_analogy": true}, {"formula": "LaBi", "space_group": "Fm-3m", "share_of_atoms": 0.444, "formation_energy_eV_per_atom": -1.305, "structure_is_from": "the Materials Project"}], "energy_above_that_mixture_meV_per_atom": 15}, "structure": {"cell": {"a": 16.253, "b": 8.455, "c": 8.452}, "sites": [["La", "4a", 0, 0, 0], ["La", "16g", 0.1302, 0.1736, 0.3291], ["Ga", "8f", 0, 0.1176, 0.6167], ["Bi", "8d", 0.2065, 0, 0]], "relaxed_in": "r²SCAN+rVV10", "before_relaxation": {"source": "a calculated one from the Alexandria database", "space_group": "Cmce", "cell": {"a": 16.456, "b": 8.459, "c": 8.442}, "sites": [["La", "4a", 0, 0, 0], ["La", "16g", 0.1316, 0.1741, 0.3289], ["Ga", "8f", 0, 0.1178, 0.6159], ["Bi", "8d", 0.2063, 0, 0]]}}, "notes_on_the_results": {"on_the_method": {"known_error": "On compounds with a large volume per atom in our tests, it missed measured formation enthalpies by 0.06 eV per atom and volumes by 1.7% on average. Its competing phases and elements may have used any of our builds. Put on one zero, their energies agreed within 0.13 meV per atom in nine of ten, but about one magnetic run in fifty ended in another state."}}, "run_times": {"relaxation_and_ground_state": ["The learned potential PET-MAD, first guess at the structure, which DFT may not use (18 atoms): 16 s on 4 vCPUs (AMD EPYC).", "r²SCAN+rVV10 single point (18 atoms, 16 k-points, spin-polarised): 40 s on 4 vCPUs (Intel Xeon).", "r²SCAN+rVV10 single point, 14 runs: from 12 s (18 atoms, 90 k-points, light settings) to 6.2 min (72 atoms, 64 k-points, spin-polarised, light settings) on 16 vCPUs, summing to 17 min.", "r²SCAN+rVV10 relaxation (18 atoms, 90 k-points, spin-polarised, 5 steps): 2.5 min on 16 vCPUs (Intel Xeon).", "r²SCAN+rVV10 single point with band energies (18 atoms, 144 k-points, bands at 91 k-points, spin-polarised): 80 s on 16 vCPUs (AMD EPYC).", "r²SCAN+rVV10 single point with density of states (18 atoms, 36 k-points, 288-point k-mesh for the density of states, spin-polarised): 94 s on 16 vCPUs (Intel Xeon).", "r²SCAN+rVV10+SOC single point with density of states (18 atoms, 36 k-points, 288-point k-mesh for the density of states): 2.3 min on 16 vCPUs (AMD EPYC).", "Together these used 6.5 vCPU-hours."]}}